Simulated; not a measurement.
{"material": "amorphous Al₅₇Si₂₀B₁₆Sr₇ oxide", "family": "silicate glasses and oxynitrides", "design": {"base": "Al", "second": "B", "second_percent": 16, "third": "Si", "third_percent": 20, "fourth": "Sr", "fourth_percent": 7, "nitrogen": 0}, "nominal_atomic_percent": {"Al": 22.22, "B": 6.24, "O": 61.01, "Si": 7.8, "Sr": 2.73}, "method": "One cell of this glass, which learned potentials quenched from the melt and DFT then relaxed. One cell's values scatter about the glass's. Springs kept the hot anions from pairing. So fast a quench leaves more disorder than a real glass has, and the composition may really crystallise or unmix. VASP then calculated the cells in r²SCAN+rVV10 at one k-point, without spin. A learned potential proposes how the ions follow a strain or a field, and directions in which it slides are pinned. That can leave one cell's modulus a fifth too high. The moduli are Voigt's averages, an upper bound. Neighbours are counted within 1.32 times the cation's usual distance to its three nearest anions, and their means are over the cations. The mean bond length averages each kind of bond's median. The formation energy is from the elements' crystals and molecules, with no correction. The electrons' responses are plain r²SCAN's. The spectrum is of independent electrons on a finer mesh, with the empty bands raised by HSE06's shift. Tauc's line is fitted where α is 30,000 to 200,000 per cm, and no gap is given where it ends well below the cells' lowest transitions. The index is at 633 nm, from ε∞ in a finite field, with that spectrum's dispersion.", "check_against_measurements": {"summary": "Against measurements on dense films and bulk glasses of oxides and oxynitrides, this method's mean error, and its root-mean-square error in a change, were: density 1% low and 5% (45 cases); Young's modulus 18% low and 21% (29 cases); index 1% high and 3% (34 cases); dielectric constant κ 3% low and 37% (76 cases); Tauc gap 13% low and 23% (31 cases, and 1 with no value). Over amorphous materials of all sorts, they were 1% high and 2% for 50 bond lengths, and 1% high and 13% for 53 coordination numbers. No formation energy or thermal conductivity was compared.", "properties": {"density": {"bar": "met", "least_change_taken_as_resolved": "12%"}, "Young's modulus": {"bar": "missed, with an error in a change of 21% (23% among films), against a bar of 11% and 64% for predicting no change", "least_change_taken_as_resolved": "26%"}, "refractive index": {"bar": "missed, with an error in a change of 4.1% among films, against a bar of 3.5% and 19% for predicting no change", "least_change_taken_as_resolved": "7%"}, "dielectric constant κ": {"bar": "missed, with an error in a change of 37% (45% among films), against a bar of 15% and 90% for predicting no change", "least_change_taken_as_resolved": "45%"}, "Tauc gap": {"bar": "missed, with an error in a change of 23%, against a bar of 9% and 39% for predicting no change", "least_change_taken_as_resolved": "26%"}, "mean bond length": {"bar": "missed, with an error in a change of 2.7% among films, against a bar of 2% and 22% for predicting no change", "least_change_taken_as_resolved": "4%"}, "mean coordination number": {"bar": "missed, with an error in a change of 13% (15% among films), against a bar of 10% and 69% for predicting no change", "least_change_taken_as_resolved": "17%"}}}, "atoms_in_the_cell": {"Al": 23, "B": 7, "O": 63, "Si": 8, "Sr": 2}, "density_g_per_cm3": 2.907, "youngs_modulus_gpa": 97.128, "mean_coordination": 4.25, "mean_bond_length_angstrom": 1.782, "formation_energy_ev_per_atom": -3.056, "static_dielectric_constant": 7.049, "refractive_index": 1.611, "tauc_gap_ev": 6.189, "bulk_modulus_gpa": 64.367, "shear_modulus_gpa": 38.898, "electronic_dielectric_constant": 2.562, "hse06_gap_between_levels_at_gamma_ev": 5.665, "failures": [], "structure_from_the_learned_potential": {"cubic_cell_side_angstrom": 10.679, "positions_angstrom": {"Al": [[7.303, 1.643, 7.775], [1.696, 0.357, 9.541], [3.812, 6.628, 0.963], [8.769, 3.647, 9.473], [4.342, 0.921, 8.13], [10.09, 6.343, 8.665], [4.905, 3.568, 7.222], [7.609, 4.898, 6.909], [3.547, 5.08, 9.536], [7.326, 5.338, 3.334], [9.291, 7.702, 6.364], [7.223, 0.314, 4.875], [6.344, 7.867, 4.942], [4.665, 6.434, 6.569], [7.78, 7.601, 1.853], [4.274, 10.064, 5.348], [1.906, 3.015, 8.054], [1.839, 4.993, 2.724], [6.441, 9.285, 7.239], [3.084, 2.797, 5.128], [4.434, 5.05, 3.737], [0.968, 5.145, 10.622], [9.491, 4.708, 4.571]], "B": [[8.077, 1.401, 10.57], [5.947, 3.008, 4.277], [4.362, 2.561, 10.089], [0.508, 8.888, 8.294], [0.471, 6.381, 4.524], [2.419, 7.798, 4.998], [6.908, 8.205, 9.955]], "O": [[10.227, 8.909, 5.47], [5.344, 8.014, 6.516], [4.782, 1.311, 9.801], [0.77, 10.645, 3.854], [1.259, 8.659, 1.302], [9.108, 2.331, 10.566], [0.904, 5.923, 7.726], [3.041, 10.252, 2.394], [10.077, 8.111, 7.963], [3.489, 5.868, 2.472], [2.602, 1.32, 8.292], [2.81, 6.895, 6.032], [6.728, 1.917, 4.191], [5.095, 6.295, 4.79], [0.418, 10.066, 8.906], [8.753, 6.091, 7.486], [3.076, 8.926, 4.821], [2.04, 1.855, 2.559], [4.993, 5.722, 10.637], [4.508, 3.591, 9.161], [4.689, 10.293, 7.057], [4.016, 8.314, 1.138], [3.006, 4.044, 3.877], [0.65, 5.104, 4.071], [2.885, 10.093, 10.414], [2.02, 4.098, 9.414], [7.648, 8.313, 6.135], [1.292, 1.581, 0.031], [0.285, 2.853, 7.512], [8.041, 3.312, 7.761], [3.419, 0.871, 4.621], [3.17, 3.49, 6.842], [9.458, 7.886, 1.764], [8.839, 4.563, 2.947], [1.798, 8.383, 7.991], [5.594, 2.012, 7.453], [0.755, 6.089, 1.675], [10.061, 4.803, 9.686], [8.778, 0.065, 4.092], [5.942, 4.091, 3.318], [7.314, 0.23, 6.666], [1.437, 2.306, 5.21], [7.073, 5.964, 1.494], [6.987, 8.581, 0.612], [7.235, 4.276, 10.092], [5.798, 5.088, 7.155], [7.741, 5.018, 5.158], [7.226, 7.248, 3.513], [4.966, 3.212, 5.236], [3.705, 2.771, 0.615], [1.425, 3.896, 1.317], [7.615, 0.954, 1.084], [1.374, 7.37, 4.241], [2.553, 6.126, 10.566], [7.53, 1.04, 9.367], [0.068, 7.061, 10.202], [9.644, 3.083, 5.157], [6.531, 9.073, 8.993], [9.963, 6.434, 5.19], [5.897, 9.739, 4.57], [7.156, 6.87, 9.685], [3.6, 6.203, 8.104], [10.262, 0.74, 6.118]], "Si": [[2.234, 0.52, 3.459], [0.062, 2.283, 6.024], [6.649, 5.628, 10.626], [0.161, 7.481, 1.085], [10.176, 10.357, 4.889], [2.153, 6.863, 7.577], [2.135, 2.452, 1.052], [2.716, 9.291, 1.11]], "Sr": [[5.573, 10.498, 0.81], [9.153, 2.158, 2.49]]}}, "structure_relaxed_by_dft": {"cubic_cell_side_angstrom": 10.632, "positions_angstrom": {"Al": [[7.299, 1.617, 7.721], [1.67, 0.366, 9.484], [3.81, 6.626, 0.954], [8.754, 3.619, 9.399], [4.348, 0.882, 8.149], [10.021, 6.334, 8.633], [4.895, 3.544, 7.218], [7.575, 4.86, 6.863], [3.533, 5.071, 9.496], [7.31, 5.281, 3.278], [9.227, 7.638, 6.337], [7.19, 0.29, 4.819], [6.295, 7.808, 4.906], [4.635, 6.4, 6.544], [7.72, 7.581, 1.841], [4.253, 10.02, 5.313], [1.903, 3.011, 8.025], [1.836, 4.984, 2.712], [6.412, 9.242, 7.193], [3.087, 2.785, 5.128], [4.414, 5.022, 3.712], [0.957, 5.15, 10.573], [9.45, 4.645, 4.539]], "B": [[8.078, 1.387, 10.522], [5.928, 2.98, 4.247], [4.363, 2.54, 10.091], [0.462, 8.88, 8.248], [0.456, 6.329, 4.492], [2.394, 7.775, 4.946], [6.856, 8.22, 9.921]], "O": [[10.206, 8.821, 5.45], [5.306, 7.982, 6.48], [4.792, 1.284, 9.821], [0.769, 10.577, 3.84], [1.237, 8.665, 1.318], [9.102, 2.338, 10.53], [0.881, 5.906, 7.689], [3.032, 10.29, 2.328], [9.99, 8.087, 7.932], [3.483, 5.839, 2.447], [2.616, 1.332, 8.279], [2.783, 6.893, 5.996], [6.689, 1.877, 4.135], [5.061, 6.262, 4.77], [0.37, 10.066, 8.847], [8.704, 6.061, 7.437], [3.046, 8.909, 4.753], [1.954, 1.887, 2.587], [4.982, 5.72, 10.568], [4.49, 3.57, 9.155], [4.66, 10.249, 7.017], [4.002, 8.304, 1.171], [2.992, 4.02, 3.87], [0.644, 5.043, 4.051], [2.861, 10.013, 10.304], [2.015, 4.085, 9.389], [7.604, 8.272, 6.079], [1.288, 1.557, 0.059], [0.269, 2.802, 7.531], [8.032, 3.283, 7.687], [3.435, 0.884, 4.58], [3.164, 3.504, 6.826], [9.39, 7.888, 1.757], [8.82, 4.492, 2.907], [1.762, 8.374, 7.944], [5.58, 1.992, 7.469], [0.749, 6.091, 1.683], [10.012, 4.803, 9.654], [8.745, 0.022, 4.053], [5.91, 4.06, 3.279], [7.272, 0.22, 6.602], [1.461, 2.238, 5.261], [7.065, 5.922, 1.464], [6.895, 8.579, 0.638], [7.208, 4.27, 9.972], [5.776, 5.068, 7.133], [7.697, 4.947, 5.111], [7.171, 7.186, 3.485], [4.968, 3.188, 5.229], [3.699, 2.748, 0.67], [1.417, 3.904, 1.306], [7.612, 0.95, 1.089], [1.36, 7.315, 4.189], [2.544, 6.134, 10.516], [7.563, 1.031, 9.304], [0.069, 7.058, 10.157], [9.619, 3.029, 5.138], [6.48, 9.063, 8.943], [9.894, 6.38, 5.151], [5.858, 9.682, 4.501], [7.161, 6.884, 9.654], [3.572, 6.186, 8.063], [10.2, 0.69, 6.113]], "Si": [[2.22, 0.537, 3.452], [0.06, 2.23, 6.036], [6.637, 5.615, 10.545], [0.147, 7.479, 1.091], [10.131, 10.272, 4.87], [2.126, 6.853, 7.535], [2.116, 2.453, 1.07], [2.698, 9.273, 1.083]], "Sr": [[5.53, 10.529, 1.016], [9.243, 2.098, 2.446]]}}, "run_times": ["melt and quench on the learned potential PET-MAD-S 1.6 (with VASP's single points, to correct its pressure), 6 runs (97 to 103 atoms): 5,912 to 9,178 s each on 4 vCPUs (AMD EPYC).", "r²SCAN+rVV10 relaxation in VASP, 6 runs (97 to 103 atoms): 288 to 457 s each on 16 vCPUs (AMD EPYC).", "r²SCAN response to a field in VASP, 4 runs (97 to 103 atoms): 968 to 1,192 s each on 16 vCPUs (AMD EPYC).", "r²SCAN+rVV10 force constants in VASP, 4 runs (97 to 103 atoms): 389 to 598 s each on 16 vCPUs (AMD EPYC, Intel Xeon).", "r²SCAN+rVV10 elastic constants in VASP, 6 runs (97 to 103 atoms): 592 to 907 s each on 16 vCPUs (AMD EPYC, Intel Xeon).", "HSE06 levels in VASP, 4 runs (97 to 103 atoms): 109 to 136 s each on 16 vCPUs (AMD EPYC).", "r²SCAN optical spectrum in VASP, 4 runs (97 to 103 atoms): 486 to 820 s each on 16 vCPUs (AMD EPYC)."]}